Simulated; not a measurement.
{"formula": "TlFeSbF6", "space_group": "P1", "property": "refractive index and optical absorption", "method": {"name": "r²SCAN+U by independent particles, moved to HSE06's gap, without excitons, local fields, phonons or spin–orbit coupling", "program": "dft", "known_error": "We have no test on magnets, and in our tests on 54 other crystals with direct gaps over 1.2 eV, it missed the refractive index measured below the gap by 3% on average."}, "notes": ["In a magnet one shift for all transitions is crude, and those within an ion's own shell, which colour many such crystals, are missing. If p, d or f levels of Tl and Sb form a band edge, spin–orbit coupling mixes them, which can brighten a weak or forbidden transition, though not one that parity forbids, and can shrink the spread between polarisations.", "Spin–orbit coupling, which is left out, narrows the band gap by an estimated 0.16 eV, and may move the onsets by as much.", "The onsets share the error of HSE06's gap. In our tests on 44 magnetic insulators of 3d metals, HSE06 missed the measured gap, mostly an edge of absorption, by 0.7 eV on average, and was usually too wide.", "Coordinates of k are in the reciprocal axes of the conventional cell.", "The remaining notes are on the crystal's structure and ground state.", "In our tests on five chlorides and bromides, the gap in r²SCAN with a U was up to 1.5 eV too narrow. We have tested no fluoride, whose gap may be several eV too narrow.", "With spin–orbit coupling a gap in r²SCAN+U is usually too narrow, so it needn't be nearer the real one than the gap without.", "r²SCAN+U can choose the wrong magnetic order, or give one to a crystal that really has none."], "caution": "Some of these results are doubtful; see the notes after them.", "values": {"refractive_index_at_long_wavelengths": 1.71, "electronic_permittivity": 2.92, "refractive_index_at_589_nm": 1.74, "refractive_index_at_589_nm_by_polarisation": {"at 20° from a": 1.7, "at 56° from b": 1.75, "at 24° from c": 1.77}, "birefringence_at_long_wavelengths": 0.062, "birefringence_at_589_nm": 0.068, "abbe_number": 29, "onset_of_direct_absorption_at_1_per_μm_eV": 5.1, "onset_above_band_gap_eV": 1.38, "onset_of_direct_absorption_at_10_per_μm_eV": 5.55, "direct_absorption_at_589_nm_per_μm": 0, "efficiency_of_an_ideal_solar_cell_0.5_μm_thick_by_direct_absorption_percent": 0.1}, "structure": {"cell": {"a": 5.167, "b": 5.627, "c": 6.018, "alpha": 61.36, "beta": 89.31, "gamma": 89.31}, "sites": [["Tl", "1a", 0, 0, 0], ["Fe", "1a", 0.5563, 0.3425, 0.3173], ["Sb", "1a", 0.4849, 0.667, 0.6459], ["F", "1a", 0.3108, 0.2876, 0.1107], ["F", "1a", 0.3688, 0.034, 0.6502], ["F", "1a", 0.4125, 0.7179, 0.2589], ["F", "1a", 0.7577, 0.4263, 0.5631], ["F", "1a", 0.7488, 0.9494, 0.444], ["F", "1a", 0.7378, 0.578, 0.9356]], "relaxed_in": "r²SCAN+U (U = 2.5 eV on Fe)", "starting_structure": "a calculated one from the Alexandria database"}, "ground_state": {"method": "r²SCAN+U", "program": "dft", "energy_above_hull_meV_per_atom": 80, "magnetic_order": "ferromagnetic", "kind_of_order_is_decided_in_this_method": false}, "notes_on_the_results": {"notes": ["Every transition is moved up by 0.51 eV, which makes the least direct gap 3.79 eV, as in HSE06. The band gap in HSE06 is 3.73 eV, and without a phonon or the flip of a spin nothing is absorbed between the two.", "The transition across r²SCAN+U's least direct gap, at a point near k = (0, 0.38, 0.65), is weak: its Kane energy 2|p|²/m is 0.03 eV, as a mean over polarisations. The first transition at that point whose mean Kane energy is 1 eV or more lies 1.55 eV higher.", "Direct absorption that is under 1 per μm, but can still matter in a thick piece, begins at the least direct gap of 3.79 eV.", "Some polarisation reaches 1 per μm at 3.94 eV, but from 4.59 to 4.99 eV none does, and only at 5.35 eV do they all. The first polarisation lies at 22° from b and the last at 15° from a, 86° apart. In between, the strongest absorption falls back to 0.61 per μm, at 4.91 eV.", "Up to 11 eV, the mean ε₂, smoothed by 0.1 eV, has peaks of 3.4 at 6.1 eV, 3.5 at 6.7 eV and 3.1 at 8.4 eV.", "A weaker band lies below the main absorption, and the onset at 1 per μm may be either's.", "The remaining notes are on the crystal's structure and ground state.", "The crystal's relaxation moved far from the starting structure.", "The magnetic order is undecided, since the lowest states are too close to rank with confidence."]}, "run_times": {"this_property": ["HSE06 single point with band energies (9 atoms, 36 k-points, bands at 10 k-points, spin-polarised): 44 s on 16 vCPUs (Intel Xeon).", "r²SCAN+U single point with independent-particle optics (9 atoms, 288 k-points, 82 bands, k·p interpolation between the k-points, spin-polarised): 83 s on 16 vCPUs (Intel Xeon).", "r²SCAN+U single point with independent-particle optics (9 atoms, 288 k-points, 1 k-point for the optics, 21 empty bands, spin-polarised): 65 s on 16 vCPUs (AMD EPYC).", "Together these used 51 vCPU-minutes."]}}